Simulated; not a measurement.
{"formula": "Sr2CaPd9", "space_group": "R-3m", "property": "electric field gradients and quadrupole couplings", "method": {"name": "r²SCAN", "program": "our DFT code", "known_error": "In our tests on 74 crystals, 83 quadrupole couplings of various elements lay typically 10% from the measured ones, and within 25% four times in five, though small ones can be far off."}, "notes": ["The gradients are for atoms at rest. Vzz is the tensor's principal value of largest size. A coupling is the size of eQVzz/h, for the isotope's tabulated quadrupole moment Q (Stone, IAEA, INDC(NDS)-0833, 2021). A site's number counts its element's sites in the structure's order."], "caution": "Some of these results are doubtful; see the notes after them.", "structure": {"cell": {"a": 5.41, "c": 27.008}, "sites": [["Sr", "6c", 0, 0, 0.1392], ["Ca", "3a", 0, 0, 0], ["Pd", "3b", 0, 0, 0.5], ["Pd", "6c", 0, 0, 0.3327], ["Pd", "18h", 0.1662, 0.8338, 0.2508]], "relaxed_in": "r²SCAN", "starting_structure": "a calculated one from the Alexandria database"}, "values": {"sites": {"Sr": {"Vzz_1e21_V_per_m2": 0.74, "asymmetry": 0.0, "isotope": "87Sr", "quadrupole_coupling_size_MHz": 5.47, "highest_NQR_line_MHz": 0.911}, "Ca": {"Vzz_1e21_V_per_m2": 3.05, "asymmetry": 0.0, "Vzz_axis": "along c", "isotope": "43Ca", "quadrupole_coupling_size_MHz": 3.0, "highest_NQR_line_MHz": 0.644}, "Pd1": {"Vzz_1e21_V_per_m2": -10.3, "asymmetry": 0.0, "isotope": "105Pd", "quadrupole_coupling_size_MHz": 164, "highest_NQR_line_MHz": 49.1}, "Pd2": {"Vzz_1e21_V_per_m2": -2.82, "asymmetry": 0.0, "isotope": "105Pd", "quadrupole_coupling_size_MHz": 44.9, "highest_NQR_line_MHz": 13.5}, "Pd3": {"Vzz_1e21_V_per_m2": -6.72, "asymmetry": 0.71, "isotope": "105Pd", "quadrupole_coupling_size_MHz": 107, "highest_NQR_line_MHz": 29.8}}}, "ground_state": {"method": "r²SCAN", "program": "our DFT code", "energy_above_hull_meV_per_atom": 28, "magnetic_order": "none"}, "notes_on_the_results": {"notes": ["The gradient at Pd1, Pd2 and Pd3 is what is left of large parts that cancel. In our repeats of gradients over 0.3 × 10²¹ V/m² that passed our other checks, our DFT code's and VASP's sizes differed by over a quarter at 3 of 36 sites of Pd and 12 of 55 of Pt.", "At Sr, Pd1, Pd2 and Pd3, a coarser mesh of k-points may change the gradient by up to a quarter, or by 0.04 × 10²¹ V/m² where it is small."]}, "run_times": {"this_property": ["Our DFT code, r²SCAN single point with electric field gradients (12 atoms, 864 k-points): 13 s on 16 vCPUs (AMD EPYC).", "Our DFT code, r²SCAN single point with electric field gradients (12 atoms, 500 k-points): 26 s on 4 vCPUs (AMD EPYC).", "Together these used 5.2 vCPU-minutes."]}}